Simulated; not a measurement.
{"formula": "BaCa(BO3)F", "space_group": "Cm", "property": "large polarons", "method": {"name": "r²SCAN, by Fröhlich's model and Feynman's solution of it, from the band masses, the Born charges and the vibrations at Γ", "program": "dft", "known_error": "In our tests on six simple semiconductors and halides, the electrons' coupling lay within 20% of the value that follows from measurements in five (listed by Devreese, arXiv:cond-mat/0004497) and was half of it in CuCl (whose measured phonon we took from memory), and holes, edges of d or f bands and compounds of Pb, Bi or Po weren't tested."}, "notes": ["Masses are in electron masses, at the polar phonons' energy from each band edge, and α is the Fröhlich coupling. The model leaves out short-range forces, which can trap a carrier whatever its α.", "Here k is in the reciprocal vectors of the cell that is given.", "The remaining notes are on the crystal's structure and ground state.", "The gap in r²SCAN is typically 20 to 30% too narrow, by our tests."], "caution": "Some of these results are doubtful; see the notes after them.", "structure": {"cell": {"a": 8.765, "b": 15.895, "c": 4.416, "beta": 90.7}, "sites": [["Ba", "2a", 0, 0, 0], ["Ba", "4b", 0.0787, 0.3493, 0.9376], ["Ca", "2a", 0.3355, 0, 0.4915], ["Ca", "4b", 0.4087, 0.3056, 0.438], ["B", "2a", 0.7094, 0, 0.4642], ["B", "4b", 0.2192, 0.1629, 0.4529], ["O", "2a", 0.5911, 0, 0.6681], ["O", "4b", 0.1203, 0.0951, 0.4675], ["O", "4b", 0.1611, 0.244, 0.4469], ["O", "4b", 0.2696, 0.4252, 0.3634], ["O", "4b", 0.3756, 0.1508, 0.445], ["F", "2a", 0.3102, 0, 0.9904], ["F", "4b", 0.4001, 0.3069, 0.9365]], "relaxed_in": "r²SCAN", "starting_structure": "a calculated one from the Alexandria database"}, "values": {"electron_frohlich_coupling": 3.98, "electron_polaron_binding_meV": 179, "electron_polaron_mass_m_e": 1.4, "hole_frohlich_coupling": 9.68, "hole_polaron_binding_meV": null, "hole_polaron_mass_m_e": null, "mean_longitudinal_polar_phonon_meV": 43}, "ground_state": {"method": "r²SCAN", "program": "dft", "energy_above_hull_meV_per_atom": 7, "magnetic_order": "none"}, "notes_on_the_results": {"notes": ["ε∞ is 2.81 and ε₀ is 13.0, and 1/ε∞ − 1/ε₀, as a mean over directions, is 0.279. The longitudinal polar modes that screen most lie between 18 and 160 meV. One mean stands for them only roughly.", "Electrons, at Γ: the conductivity mass is 0.56, and α uses ⟨√m⟩² = 0.56. Summed over the polar modes, α is 3.98, and with a mean phonon of 43 meV the length √(ħ/2mω) is 12.6 Å. The polaron is bound by 179 meV, and its mass is 1.4.", "Holes, at the zone-boundary point k = (0, 0, 0.5): the conductivity mass is 2.9, and α uses ⟨√m⟩² = 3.3. Summed over the polar modes, α is 9.68, and with a mean phonon of 42 meV the length √(ħ/2mω) is 5.2 Å. The polaron is bound by 541 meV, and its mass is 510. With the band's anisotropy, the coupling is taken to add to the polaron's mass as α = 10.91 would in a round band. By direction and band, the masses run from about 2.0 to 11 or more, so one mass stands for them only roughly. The polaron's binding and mass count as no value, since so strongly coupled a carrier may well trap itself and hop, which a large polaron's model doesn't describe."]}, "run_times": {"this_property": ["r²SCAN DFPT Γ-point phonons, permittivity and Born charges with their ground state (21 atoms, 32 k-points, further k-points of its own for the field's response): 55 s on 16 vCPUs (AMD EPYC).", "r²SCAN single point with band energies, 2 runs (21 atoms, 32 k-points, bands at 105 k-points): 17 to 27 s each on 16 vCPUs (AMD EPYC).", "Together these used 26 vCPU-minutes."]}}